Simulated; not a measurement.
{"material": "amorphous Y₈₁Al₁₉ oxide", "nominal_atomic_percent": {"Al": 7.6, "O": 60.0, "Y": 32.4}, "how_its_cells_were_made": "The learned potential PET-MAD-S 1.6 cooled 6 melts of about 100 atoms (starting temperature 3700 to 4200 K) at 81 to 260 K/ps, with its pressure corrected to DFT's, to 45% of their starting temperature, and then to 300 K in a few ps. VASP, in r²SCAN+rVV10 without spin, then relaxed each glass's atoms and volume at 0 K. Springs kept the hot anions from pairing. So fast a quench leaves more disorder than a real glass has, and the composition may really crystallise or unmix.", "cell": "Number 2 of 6. One cell's values scatter about the glass's.", "atoms_in_the_cell": {"Al": 7, "O": 60, "Y": 33}, "structure": {"method": "A learned potential's quench, last relaxed in r²SCAN+rVV10 by our DFT code.", "cubic_cell_side_angstrom": 11.19, "positions_angstrom": {"Al": [[9.12, 0.34, 7.4], [1.74, 9.26, 10.21], [0.76, 1.85, 4.72], [3.76, 9.02, 7.72], [0.48, 4.67, 5.59], [7.73, 5.09, 2.8], [4.88, 8.72, 4.95]], "O": [[6.88, 8.65, 2.27], [4.34, 9.29, 3.34], [10.59, 11.17, 6.6], [3.08, 1.65, 10.99], [5.56, 3.95, 7.02], [6.02, 5.56, 2.91], [1.4, 10.48, 0.35], [9.4, 6.29, 0.22], [3.8, 9.59, 6.03], [1.17, 8.06, 4.04], [4.17, 0.73, 2.55], [4.21, 3.83, 4.53], [0.27, 3.0, 6.02], [5.7, 10.43, 11.1], [0.63, 4.45, 10.15], [3.56, 7.3, 7.66], [0.68, 4.91, 1.72], [1.48, 10.74, 3.22], [4.34, 3.37, 1.86], [0.22, 10.02, 9.2], [1.74, 2.47, 3.41], [7.97, 1.36, 6.47], [9.07, 1.07, 9.02], [7.23, 0.93, 2.72], [9.55, 9.67, 3.16], [6.44, 9.37, 5.42], [8.96, 6.96, 8.17], [0.17, 7.84, 1.4], [3.53, 4.94, 10.47], [9.11, 10.62, 0.37], [7.87, 4.14, 1.34], [9.05, 3.97, 9.69], [10.37, 1.32, 4.12], [10.84, 1.8, 1.03], [8.07, 10.16, 7.74], [6.08, 6.89, 8.75], [2.92, 6.52, 2.04], [2.76, 4.22, 7.7], [1.95, 0.98, 5.69], [5.83, 6.63, 0.37], [4.99, 1.18, 5.28], [3.31, 1.43, 8.13], [2.86, 9.96, 8.93], [1.1, 7.65, 9.72], [6.2, 1.05, 8.82], [0.6, 1.87, 8.92], [9.72, 8.17, 5.65], [8.89, 3.97, 7.01], [5.38, 9.57, 8.28], [1.69, 5.4, 4.62], [0.2, 5.79, 6.94], [1.2, 8.97, 6.68], [7.68, 8.49, 10.29], [4.43, 7.05, 4.81], [6.28, 4.3, 9.7], [8.79, 6.54, 3.02], [7.22, 6.79, 5.71], [7.45, 3.92, 4.19], [10.23, 4.82, 4.58], [3.18, 8.45, 0.07]], "Y": [[1.91, 8.88, 2.04], [9.19, 6.02, 6.16], [10.78, 0.52, 10.43], [1.97, 1.16, 1.61], [7.88, 6.03, 9.93], [9.09, 8.29, 0.99], [4.52, 5.36, 8.51], [10.75, 3.81, 8.34], [5.86, 10.58, 2.05], [11.14, 6.41, 3.09], [4.94, 7.27, 2.3], [2.37, 3.13, 9.6], [6.16, 0.07, 6.75], [5.54, 2.39, 3.37], [7.39, 2.95, 8.41], [9.36, 0.52, 2.32], [2.25, 7.2, 5.79], [9.07, 2.82, 5.17], [3.67, 2.76, 6.41], [5.76, 5.23, 5.17], [1.72, 6.19, 0.03], [8.06, 8.36, 4.14], [10.95, 8.11, 8.11], [2.72, 4.41, 2.91], [11.11, 9.75, 4.87], [10.09, 4.14, 0.49], [7.2, 8.18, 7.48], [5.53, 4.49, 0.52], [3.32, 11.13, 4.37], [7.61, 10.67, 9.91], [4.28, 0.39, 9.75], [5.34, 8.29, 10.33], [1.38, 0.13, 7.67]]}}, "density": {"method": "The volume that VASP's r²SCAN+rVV10 gave after the learned potential's quench.", "known_error": "It was 4% from the measured density (root mean square) in 45 oxide glasses and dense films.", "g_per_cm3": 4.84}, "thermal_conductivity": {"method": "Calculated by the harmonic theory of Allen and Feldman, in r²SCAN+rVV10 without spin, by our plane-wave PAW DFT code. That relaxed the cell's atoms again at its volume, to 0.003 eV/Å, and found its force constants by perturbation theory, at 500 eV and Γ. They were interpolated to 4×4×4 wavevectors, with the long-ranged forces of the Born charges. A mode's diffusivity sums its couplings to the others by the heat flux, and we gave that sum's delta function a Gaussian's standard deviation of 1.1 meV, which is four spacings of the lower half of the modes. The modes have Bose–Einstein statistics, and the structure is frozen at every temperature. Anharmonicity, the long free paths of sound waves, any electrons' heat and a film's interfaces are left out.", "known_error": "It usually reads low, and it failed its check on films. For about 55 bulk oxide glasses at room temperature, it gave a median 0.8 of the measured value, and 0.65 to 1.1 for eight in ten. About a quarter of those were measured as diffusivities, which we multiplied by our own heat capacities. For 19 oxide and nitride films the median was 0.8 too, but that range was 0.5 to 1.6, and it predicted the changes between one laboratory's films no better than assuming none. In–Zn and In–Ga–Zn oxides read 0.45 to 0.75, and no oxide of Hf or Zr could be checked. Other temperatures are nearly unchecked, and the cold values can be much lower still, as Si₃N₄'s was at 100 K.", "at_300_k_w_per_m_k": 0.908, "along_x_y_and_z_at_300_k_w_per_m_k": [0.877, 0.902, 0.945], "by_temperature_w_per_m_k": {"100 K": 0.478, "150 K": 0.656, "200 K": 0.775, "250 K": 0.855, "300 K": 0.908, "400 K": 0.972, "500 K": 1.01, "600 K": 1.03}}, "dielectric_response": {"method": "Perturbation theory in r²SCAN+rVV10 by our DFT code, on a shifted 2×2×2 mesh, with the ions' part from the harmonic modes at Γ. One soft mode can dominate that part in a cell.", "known_error": "These weren't themselves checked against measurements. In 356 oxide cells both constants were a median 2% above those of a method in VASP, whose static constant erred by about 25% against measured oxides. That one was 1.6 to 1.8 times too high for five of nine films with much La or Zr, and only 0.4 to 0.6 of the four highest measured constants, those of Nb₂O₅, SrTa₂O₆, LaLuO₃ and a bismuth borate.", "electronic_dielectric_constant": 3.74, "static_dielectric_constant": 16.5, "mean_born_charges_e": {"Al": 2.64, "O": -2.33, "Y": 3.67}}, "notes_on_the_results": {"remarks": ["1 of the 6 melts showed Bragg peaks at first, and ended amorphous only when cooled again, faster."]}, "run_times": ["r²SCAN+rVV10 relaxation, perturbation theory with a field and Allen–Feldman sums in our DFT code (100 atoms): 492 s on 16 vCPUs (AMD EPYC)."]}